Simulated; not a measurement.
{"formula": "K2PaSb2Se6", "space_group": "C2/m", "property": "refractive index and optical absorption", "method": {"name": "r²SCAN+rVV10 by independent particles, moved to HSE06's gap, without excitons, local fields, phonons or spin–orbit coupling", "program": "dft", "known_error": "We have no test on magnets, and in our tests on 54 other crystals with direct gaps over 1.2 eV, it missed the refractive index measured below the gap by 3% on average."}, "notes": ["Spin–orbit coupling, which is left out, splits a partly filled f shell, and may change the gap and this spectrum markedly.", "The onsets share the error of HSE06's gap. We have no test on such magnets, and in our tests on four magnetic dioxides of actinides HSE06 missed the measured gap by 0.3 eV on average.", "The remaining notes are on the crystal's structure and ground state.", "Few compounds of Pa have been made, so a missing competing phase is likelier than usual.", "A partly filled 5f shell has several states in r²SCAN, and a calculation can end in one that is up to 0.1 eV per atom above the lowest, with another gap and another ranking of the magnetic orders.", "r²SCAN puts the filled 5f levels of protactinium too high and the empty ones too low, so the real gap may be much wider than r²SCAN's.", "With spin–orbit coupling a gap in r²SCAN+rVV10 is usually too narrow, so it needn't be nearer the real one than the gap without.", "r²SCAN+rVV10 can choose the wrong magnetic order, or give one to a crystal that really has none."], "caution": "Some of these results are doubtful; see the notes after them.", "values": {"refractive_index_at_long_wavelengths": 2.61, "electronic_permittivity": 6.84, "refractive_index_at_589_nm": 2.85, "refractive_index_at_589_nm_by_polarisation": {"perpendicular to the ab plane": 2.51, "at 29° from a": 3.0, "at 29° from b": 3.01}, "birefringence_at_long_wavelengths": 0.357, "birefringence_at_589_nm": 0.502, "abbe_number": null, "onset_of_direct_absorption_at_1_per_μm_eV": 2.25, "onset_above_band_gap_eV": 0.14, "onset_of_direct_absorption_at_10_per_μm_eV": 3.54, "direct_absorption_at_589_nm_per_μm": 0, "efficiency_of_an_ideal_solar_cell_0.5_μm_thick_by_direct_absorption_percent": 10.0}, "structure": {"cell": {"a": 7.212, "b": 12.533, "c": 8.072, "beta": 107.9}, "sites": [["K", "4g", 0, 0.1678, 0], ["Pa", "2c", 0, 0, 0.5], ["Sb", "4h", 0, 0.3313, 0.5], ["Se", "4i", 0.2606, 0, 0.2944], ["Se", "8j", 0.2362, 0.1667, 0.7057]], "relaxed_in": "r²SCAN+rVV10", "starting_structure": "a calculated one from the Alexandria database"}, "ground_state": {"method": "r²SCAN+rVV10", "program": "dft", "energy_above_hull_meV_per_atom": 39, "magnetic_order": "antiferromagnetic"}, "notes_on_the_results": {"notes": ["Every transition is moved up by 1.32 eV, which makes the least direct gap 2.11 eV, as in HSE06. That is also its band gap, to within 0.02 eV.", "The transition across r²SCAN+rVV10's least direct gap is forbidden or nearly so: its Kane energy 2|p|²/m is under 0.01 eV. The first transition at that point whose mean Kane energy is 1 eV or more lies 1.56 eV higher.", "Some polarisation reaches 1 per μm at 2.22 eV, but from 3.16 to 3.36 eV none does, and only at 3.51 eV do they all. The first polarisation lies nearly perpendicular to the ac plane and the last nearly perpendicular to the ab plane, 89° apart. In between, the strongest absorption falls back to 0.29 per μm, at 3.24 eV.", "Up to 9 eV, the mean ε₂, smoothed by 0.1 eV, has peaks of 0.26 at 2.3 eV, 17 at 4.7 eV and 5.1 at 8.3 eV.", "The mean index rises by 0.1595 from 656 to 486 nm, for an Abbe number of 11.6, which doesn't count, since the crystal absorbs at or near those wavelengths.", "Sunlight (AM1.5G) offers 12.4 mA/cm² above the band gap of 2.10 eV, of which a film 500 nm thick on a mirror, with no reflection at its front, absorbs 6.1. With only the radiative loss of a perfect absorber with that gap, a film's efficiency would be 10.0%. That is as uncertain as the absorption near the edge.", "The shift exceeds the gap that it corrects, so the strength of the absorption near the edge is uncertain. Where that absorption is strong, the index is uncertain too, even at long wavelengths. In a magnet one shift for all transitions is crude, and those within an ion's own shell, which colour many such crystals, are missing. With Pa, spin–orbit coupling could lower the edge by anything from almost nothing to about 1.2 eV, and no value from this spectrum is corrected for that. If p, d or f levels of Pa and Sb form a band edge, spin–orbit coupling mixes them, which can brighten a weak or forbidden transition, though not one that parity forbids, and can shrink the spread between polarisations. r²SCAN+rVV10 misplaces the f levels of Pa, so the transitions from or to them are unreliable.", "A weaker band lies below the main absorption, and the onset at 1 per μm may be either's.", "The remaining notes are on the crystal's structure and ground state.", "The ground state's moments on protactinium are the spins alone, without the orbital moments that spin–orbit coupling brings. The real moments on protactinium, and their order, may be quite different, or they may vanish.", "The ground state's band edges weren't searched for again with spin–orbit coupling, so its gap with that may be too wide."]}, "run_times": {"this_property": ["HSE06 single point with band energies, 2 runs (22 atoms, 18 k-points, bands at 7 k-points, spin-polarised): 27 to 43 min each on 32 vCPUs (Intel Xeon).", "PBEsol+U single point, 2 runs (22 atoms, 4 k-points, spin-polarised): 45 s to 3.4 min each on 4 vCPUs (Intel Xeon).", "PBEsol+U single point (22 atoms, 4 k-points, spin-polarised): 2.1 min on 16 vCPUs (Intel Xeon).", "PBEsol+U search for the lowest filling of the orbitals (22 atoms, 4 k-points, spin-polarised, light settings): 8.4 min on 4 vCPUs (Intel Xeon).", "r²SCAN+rVV10 single point with independent-particle optics, 2 runs (22 atoms, 72 k-points, spin-polarised): 82 s (1 k-point for the optics, 60 empty bands) and 44 min (144 empty bands, k·p interpolation between the k-points) on 16 vCPUs (AMD EPYC).", "Together these used 51 vCPU-hours."]}}